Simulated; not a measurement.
{"step": "Ti(NH2)F2* + H* → Ti(NH2)F* + HF*", "face": "TiN(100)", "about": "Part of a network of reactions for the thermal atomic layer deposition of TiN on itself. The slab was cut from the crystal at rev-vdW-DF2's lattice (a = 4.230 Å), and is 6.4 Å thick, with its lowest 50% of atoms held and N and Ti outermost. In rev-vdW-DF2 it had the lowest surface energy of 6 endings with the film's own formula, of 6 low-index faces that aren't polar, each in its smallest cell. In rev-vdW-DF2's tests of this slab with Cl, CO and an adatom, a finer k-mesh than the energies' moved an energy of adsorption by up to 0.03 eV (1.4%), a wider cell (where the site was the same) by 0.010 eV (0.5%), and more held layers by 0.12 eV (6.2%), where the percentages are of those energies' mean size. Its low work function can bring the program's warning of density in the vacuum, but 7.5 Å more vacuum moved the energies of NH₃, NH₂ and Br by under 0.001 eV (0.1% of their binding). Vibrations are taken on a rigid slab, so by the reduced mass the stretch of a bond to one of its N, other than H's, can be a quarter or more too low.", "method": "Plane-wave PAW DFT in our DFT code. rev-vdW-DF2 made the structures and vibrations, from starts that learned potentials proposed, and r²SCAN+rVV10, optB88-vdW and RPBE are single points on those structures. optB88-vdW is close kin to rev-vdW-DF2, so their agreement shows little, and RPBE has no dispersion, so it binds large fragments too weakly. A star marks what is adsorbed. Each fragment is alone in its cell on a clean face, where a film that grows is crowded and rough. Energies are electronic, with no zero-point energy unless they say so. The slab is Ti48N48, with its lowest 48 atoms held, in a cell of 1.07 nm² by 22.5 Å, with a dipole correction. Its k-mesh is 2×2 shifted for structures and 3×3 for energies, which are extrapolated from a Gaussian smearing of 0.2 eV. Each energy had a search for lower electronic states. rev-vdW-DF2's also tested for a magnet, and the other methods have spin only where it found one. Wavenumbers are with the slab held still, so by the reduced mass the stretch of a bond to one of its atoms is too low, by up to about half where that atom is much the lighter. Reactants and products are each at their lowest found, and apart, from runs that aren't among those timed here. Atoms count as bonded within 1.22 times the sum of their covalent radii plus 0.1 Å, and hollows of different stacking aren't told apart.", "search": "The learned potential PET-MAD began 18 scans and 40 guesses with the bonds half made, and refined the lowest, which it also tried at 24 other places. Another learned potential climbed from 32 copies of the lowest tops. DFT tried 2 of the lowest paths, and a lower one may exist. Moves between sites and conformers are taken to be faster than the step. One calculator jumped between all these structures, which is the likely cause of any warning on its trajectory's energy.", "known_errors": ["Against 15 barriers of small molecules on Ru, Rh, Ir and NiAl, derived from measurements (three are those of functionals that match molecular beams, one of them RPBE), the mean absolute error was 0.41 eV (46% of the mean size) in rev-vdW-DF2, 0.50 (55%) in r²SCAN+rVV10, 0.35 (39%) in optB88-vdW and 0.16 (18%) in RPBE. On average rev-vdW-DF2 put the 7 from the gas 0.56 eV (77%) too low, the 5 splittings on the surface 0.29 eV (31%) too low and the 3 recombinations 0.28 eV (22%) too high. In rev-vdW-DF2, 29 differences between them of over 0.2 eV (0.87 on average) were 58% off, and 86% had the right sign. So rev-vdW-DF2 missed our pass mark (0.2 eV and 25%, with differences under 50% off and 85% right in sign). RPBE met it. Trends between faces are barely tested. No measured case had a halogen, a precursor or a large ligand, or was on Mo or a silicide.", "In all 26 whole reactions that were checked against tabulated enthalpies (of metal halides, carbonyls and RuO₄), all four methods put the way from the gaseous precursor to the film too far uphill, by a mean 1.6 to 1.9 eV a molecule (47% to 57% of the mean size). Their spread doesn't show this error, and how it's shared among the steps is unknown.", "A random 162 steps were searched again on PET-MAD alone, about three times as hard and from another seed. In rev-vdW-DF2 its top was over 0.1 eV lower (about 14% of a typical barrier) in 24, and that much higher in 11. Only 10 of the lower ones were converged saddles that lead to the products, and those were at most 0.5 eV lower.", "As a test of the program alone, VASP made r²SCAN+rVV10 single points on the same structures for 1099 steps of smaller fragments without spin. Its barriers differed from our DFT code's by a mean 0.004 eV (0.6% of their mean size), and by at most 0.03."], "outcome": "The top is a saddle that was converged on DFT's forces, with a negative curvature along its mode. DFT relaxations from its two sides gave the structures before and after it. Those could stop at 0.05 eV/Å, so either may be a shelf and no true minimum.", "top_above_the_reactants_eV": {"rev-vdW-DF2": 1.59, "r²SCAN+rVV10": 1.89, "optB88-vdW": 1.72, "RPBE": 1.62, "range": "0.30 eV, 18% of their mean size (0.30 eV without RPBE)"}, "rates": {"about": "By transition-state theory, at kT/h over the highest in free energy of the top and the two sides, with no tunnelling, diffusion or count of equivalent paths. Where two fragments meet, a constant is per site, and is to be multiplied by both coverages. The adsorbate's atoms vibrate harmonically on a rigid slab, with imaginary modes and those under 50 cm⁻¹ raised to that, which understates the entropy of what is loosely bound.", "°C": [200, 300, 400], "forward": {"rev-vdW-DF2_zero_point_change_to_the_top_eV": 0.04, "rev-vdW-DF2_prefactor_over_the_top_at_300_°C_per_s": "5.6e+12", "log10_rate_constant_per_s": {"rev-vdW-DF2": [-4.5, -1.5, 0.6], "r²SCAN+rVV10": [-7.7, -4.1, -1.6], "optB88-vdW": [-5.9, -2.7, -0.4], "RPBE": [-4.9, -1.8, 0.4], "range": [3.2, 2.6, 2.2], "range_without_RPBE": [3.2, 2.6, 2.2]}}}, "in_rev-vdW-DF2": {"apart": {"Ti(NH2)F2*": "Ti to 1 N and 4 Ti; F to 1 Ti (×2); N to 1 Ti", "H*": "H to 1 Ti", "Ti(NH2)F*": "Ti to 1 N and 4 Ti; F to 1 Ti; N to 1 Ti"}, "along_the_path": {"before": {"eV_against_the_top_on_the_structures_mesh": -1.16, "parting_Ti1–F3_Å": 1.91, "forming_F3–H7_Å": 2.18, "bonded": "Ti to 1 N and 4 Ti; F to 1 Ti (×2); N to 1 Ti; H to 1 N"}, "top": {"eV_against_the_top_on_the_structures_mesh": 0.0, "parting_Ti1–F3_Å": 3.18, "forming_F3–H7_Å": 1.07, "bonded": "Ti to 1 N and 4 Ti; F to 1 Ti (×2); N to 1 Ti"}, "after": {"eV_against_the_top_on_the_structures_mesh": -0.13, "parting_Ti1–F3_Å": 4.5, "forming_F3–H7_Å": 1.02, "bonded": "Ti to 1 N and 4 Ti; F to 1 Ti (×2); N to 1 Ti"}}, "at_the_top": {"bonds_to_the_slab_Å": {"Ti1–N(s)": [1.86], "Ti1–Ti(s)": [2.84, 2.89, 2.92, 2.98], "F2–Ti(s)": [2.21], "F3–Ti(s)": [2.4], "N4–Ti(s)": [2.25]}, "own_bonds_Å": {"Ti1–F2": 1.91, "Ti1–N4": 2.03, "N4–H5": 1.02, "N4–H6": 1.02, "F3–H7": 1.07}, "bader_charge_e": -0.15, "bader_charges_e": {"Ti1": 1.37, "F2": -0.76, "F3": -0.78, "N4": -1.3, "H5": 0.35, "H6": 0.34, "H7": 0.61}, "work_function_eV": {"clean": 3.17, "with_it": 3.4}, "d_band_centre_of_the_bonded_atoms_when_clean_eV": 0.79, "largest_move_of_a_slab_atom_Å": 0.16, "wavenumbers_cm-1": "36i 95 97 133 144 154 213 218 284 347 438 510 566 588 626 942 951 1457 1705 3349 3437", "structure_Å": "Ti1 0.00 0.00 1.84; F2 0.46 -1.83 2.12; F3 3.08 0.72 2.17; N4 -0.27 1.98 2.21; H5 0.50 2.51 2.62; H6 -1.14 2.30 2.64; H7 3.81 0.84 1.40; Ti(s) -0.33 2.23 -0.02; Ti(s) -2.06 -0.37 -0.08; Ti(s) 0.54 -2.10 -0.07; Ti(s) 2.23 0.50 -0.07; N(s) 0.10 0.07 -0.02"}}, "notes": ["HF* has no energy, as it relaxed to F* + H*."], "doubts": ["Some of these results are doubtful; see the notes after them."], "notes_on_the_results": {"doubts": ["No minimum was found for HF on this face, so the barrier leaves out the products. With HF as a gas they lie 2.00 eV above the reactants in rev-vdW-DF2, and 0.41 eV above this top, so freeing it takes at least that much more."]}, "run_times": ["a search for a fragment's poses with the learned potential PET-MAD (102 atoms): 302 s on 16 vCPUs (Intel Xeon).", "a search for a step's saddles with the learned potential PET-MAD (103 atoms): 1,099 s on 16 vCPUs (AMD EPYC).", "rev-vdW-DF2 search for a saddle and its ends in our DFT code, with the learned potential PET-MAD choosing the steps, 2 runs (103 atoms): 670 to 922 s each on 16 vCPUs (AMD EPYC, Intel Xeon).", "rev-vdW-DF2 relaxation of a slab in our DFT code (96 atoms): 72 s on 16 vCPUs (Intel Xeon).", "rev-vdW-DF2 single point on a slab in our DFT code, with a search for lower electronic states, 3 runs (96 to 103 atoms): 50 to 317 s each on 16 vCPUs (AMD EPYC, Intel Xeon).", "r²SCAN+rVV10 single point on a slab in our DFT code, with a search for lower electronic states, 2 runs (96 to 103 atoms): 131 to 143 s each on 16 vCPUs (AMD EPYC).", "optB88-vdW single point on a slab in our DFT code, with a search for lower electronic states, 2 runs (96 to 103 atoms): 48 to 105 s each on 16 vCPUs (AMD EPYC, Intel Xeon).", "RPBE single point on a slab in our DFT code, with a search for lower electronic states, 2 runs (96 to 103 atoms): 47 to 50 s each on 16 vCPUs (AMD EPYC, Intel Xeon).", "searches for saddles and their ends with a learned potential, and not DFT (103 atoms): 27 s on one shared H100.", "rev-vdW-DF2 force constants of an adsorbate by finite differences in our DFT code, 2 runs (103 atoms): 415 to 601 s each on 16 vCPUs (AMD EPYC, Intel Xeon)."]}